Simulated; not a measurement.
{"material": "amorphous Hf₇₅Sr₂₅ oxynitride with 27% N", "family": "amorphous high-κ oxides", "design": {"base": "Hf", "second": "Sr", "second_percent": 25, "third": null, "third_percent": 0, "fourth": null, "fourth_percent": 0, "nitrogen": 27}, "nominal_atomic_percent": {"Hf": 29.51, "N": 16.38, "O": 44.28, "Sr": 9.84}, "method": "One cell of this glass, which learned potentials quenched from the melt and DFT then relaxed. One cell's values scatter about the glass's. Springs kept the hot anions from pairing. So fast a quench leaves more disorder than a real glass has, and the composition may really crystallise or unmix. VASP then calculated the cells in r²SCAN+rVV10 at one k-point, without spin. A cell counts as relaxed if no force is over 0.15 eV/Å. A learned potential proposes how the ions follow a strain or a field, and directions in which it slides are pinned. That can leave one cell's modulus a fifth too high. The moduli are Voigt's averages, an upper bound. Neighbours are counted within 1.32 times the cation's usual distance to its three nearest anions, and their means are over the cations. The mean bond length averages each kind of bond's median. The formation energy is from the elements' crystals and molecules, whose runs had their own cutoff and k-meshes, with no correction. The electrons' responses are plain r²SCAN's. The spectrum is of independent electrons on a finer mesh, with the empty bands raised by HSE06's shift. Tauc's line is fitted where α is 30,000 to 200,000 per cm, and no gap is given where it ends well below the cells' lowest transitions. The index is at 633 nm, from ε∞ in a finite field, with that spectrum's dispersion.", "check_against_measurements": {"summary": "Against measurements on dense films and bulk glasses of oxides and oxynitrides, this method's mean error, and its root-mean-square error in a change, were: density 1% low and 5% (45 cases); Young's modulus 18% low and 21% (29 cases); index 1% high and 3% (34 cases); dielectric constant κ 3% low and 37% (76 cases); Tauc gap 13% low and 23% (31 cases, and 1 with no value). Over amorphous materials of all sorts, they were 1% high and 2% for 50 bond lengths, and 1% high and 13% for 53 coordination numbers. No formation energy or thermal conductivity was compared.", "properties": {"density": {"bar": "met", "least_change_taken_as_resolved": "12%"}, "Young's modulus": {"bar": "missed, with an error in a change of 21% (23% among films), against a bar of 11% and 64% for predicting no change", "least_change_taken_as_resolved": "26%"}, "refractive index": {"bar": "missed, with an error in a change of 4.1% among films, against a bar of 3.5% and 19% for predicting no change", "least_change_taken_as_resolved": "7%"}, "dielectric constant κ": {"bar": "missed, with an error in a change of 37% (45% among films), against a bar of 15% and 90% for predicting no change", "least_change_taken_as_resolved": "57%"}, "Tauc gap": {"bar": "missed, with an error in a change of 23%, against a bar of 9% and 39% for predicting no change", "least_change_taken_as_resolved": "26%"}, "mean bond length": {"bar": "missed, with an error in a change of 2.7% among films, against a bar of 2% and 22% for predicting no change", "least_change_taken_as_resolved": "4%"}, "mean coordination number": {"bar": "missed, with an error in a change of 13% (15% among films), against a bar of 10% and 69% for predicting no change", "least_change_taken_as_resolved": "17%"}}}, "atoms_in_the_cell": {"Hf": 29, "N": 16, "O": 43, "Sr": 9}, "density_g_per_cm3": 8.51, "youngs_modulus_gpa": 132.529, "mean_coordination": 6.211, "mean_bond_length_angstrom": 2.243, "formation_energy_ev_per_atom": -3.068, "static_dielectric_constant": 20.069, "refractive_index": 2.206, "tauc_gap_ev": 3.409, "bulk_modulus_gpa": 115.619, "shear_modulus_gpa": 50.624, "electronic_dielectric_constant": 4.626, "hse06_gap_between_levels_at_gamma_ev": 3.338, "failures": [], "structure_from_the_learned_potential": {"cubic_cell_side_angstrom": 11.04, "positions_angstrom": {"Hf": [[5.873, 5.724, 7.331], [5.873, 2.658, 8.062], [4.022, 3.239, 0.215], [8.718, 2.712, 6.499], [8.974, 10.139, 0.592], [4.23, 1.365, 2.533], [8.319, 8.848, 3.304], [9.891, 5.05, 1.268], [8.837, 7.086, 7.06], [2.957, 2.284, 5.316], [2.695, 10.16, 5.768], [2.639, 3.324, 8.325], [8.119, 5.554, 4.497], [5.35, 8.954, 2.729], [6.364, 5.845, 1.676], [0.644, 5.679, 9.6], [0.853, 0.843, 7.676], [6.069, 3.143, 4.922], [0.571, 8.226, 0.739], [0.225, 7.476, 3.861], [11.024, 8.951, 8.686], [5.36, 8.317, 5.813], [10.345, 10.049, 5.68], [6.167, 0.055, 10.993], [8.053, 4.719, 9.699], [6.44, 8.018, 9.416], [2.395, 9.662, 2.965], [4.726, 10.53, 7.961], [6.834, 0.069, 5.008]], "N": [[7.878, 4.755, 0.743], [6.565, 9.115, 4.358], [0.972, 9.778, 7.054], [2.793, 2.11, 1.328], [4.382, 3.242, 6.687], [7.091, 6.822, 5.937], [7.251, 9.839, 1.765], [7.689, 6.52, 8.657], [10.122, 1.084, 6.482], [2.811, 0.561, 4.105], [2.985, 0.534, 7.346], [0.843, 9.583, 4.348], [7.061, 1.581, 6.411], [3.817, 8.877, 4.263], [5.479, 1.751, 0.854], [10.08, 4.645, 10.102]], "O": [[8.302, 2.934, 8.545], [6.322, 9.149, 7.571], [4.737, 9.832, 9.955], [10.263, 3.252, 1.687], [1.71, 7.693, 2.452], [1.815, 3.427, 4.211], [1.492, 7.844, 9.854], [4.663, 4.821, 1.224], [4.164, 2.468, 9.376], [10.726, 6.951, 8.177], [10.103, 8.787, 10.547], [9.292, 5.273, 6.229], [4.794, 7.148, 2.305], [1.484, 2.626, 6.731], [7.648, 6.926, 2.945], [4.836, 6.908, 8.671], [9.377, 9.115, 7.391], [1.369, 2.07, 9.273], [6.289, 1.396, 3.683], [5.075, 10.709, 5.898], [9.595, 8.052, 4.986], [8.333, 3.366, 4.548], [7.533, 9.561, 10.089], [10.811, 10.973, 9.22], [1.588, 9.91, 1.075], [6.885, 4.107, 6.575], [10.037, 8.54, 2.109], [10.077, 0.459, 1.425], [10.019, 5.765, 3.351], [6.046, 0.786, 8.937], [6.048, 4.365, 9.087], [6.363, 4.776, 3.679], [6.161, 7.122, 0.124], [8.774, 10.598, 4.423], [1.413, 6.523, 5.041], [8.075, 0.831, 10.85], [4.342, 2.988, 3.89], [0.498, 6.182, 0.642], [2.587, 4.587, 10.134], [1.52, 4.976, 7.881], [4.479, 6.412, 5.972], [3.742, 8.938, 7.075], [4.216, 10.389, 1.843]], "Sr": [[3.461, 5.601, 3.738], [2.648, 0.278, 10.574], [2.451, 7.047, 7.187], [10.309, 2.1, 10.511], [7.956, 2.199, 1.989], [0.708, 1.711, 2.776], [0.396, 4.499, 5.672], [8.297, 0.062, 8.368], [3.715, 6.747, 10.905]]}}, "structure_relaxed_by_dft": {"cubic_cell_side_angstrom": 11.03, "positions_angstrom": {"Hf": [[5.859, 5.719, 7.329], [5.874, 2.658, 8.07], [4.021, 3.235, 0.205], [8.705, 2.746, 6.5], [8.964, 10.125, 0.569], [4.232, 1.368, 2.531], [8.339, 8.845, 3.305], [9.888, 5.047, 1.275], [8.834, 7.074, 7.065], [2.961, 2.273, 5.336], [2.694, 10.148, 5.739], [2.645, 3.329, 8.319], [8.099, 5.557, 4.499], [5.368, 8.947, 2.706], [6.359, 5.825, 1.698], [0.636, 5.674, 9.587], [0.836, 0.857, 7.67], [6.059, 3.139, 4.924], [0.571, 8.203, 0.73], [0.237, 7.465, 3.857], [11.008, 8.944, 8.672], [5.362, 8.314, 5.794], [10.338, 10.021, 5.674], [6.163, 0.057, 10.97], [8.008, 4.729, 9.721], [6.416, 8.023, 9.417], [2.401, 9.646, 2.946], [4.716, 10.523, 7.935], [6.843, 0.075, 5.002]], "N": [[7.874, 4.721, 0.779], [6.575, 9.105, 4.34], [0.962, 9.806, 7.056], [2.786, 2.104, 1.316], [4.374, 3.285, 6.695], [7.088, 6.81, 5.922], [7.25, 9.835, 1.753], [7.661, 6.519, 8.644], [10.1, 1.105, 6.49], [2.793, 0.552, 4.084], [3.004, 0.574, 7.268], [0.851, 9.546, 4.349], [7.037, 1.591, 6.404], [3.83, 8.856, 4.238], [5.489, 1.765, 0.85], [10.049, 4.645, 10.102]], "O": [[8.264, 2.948, 8.539], [6.317, 9.153, 7.557], [4.739, 9.802, 9.93], [10.261, 3.247, 1.692], [1.704, 7.676, 2.441], [1.817, 3.418, 4.217], [1.482, 7.834, 9.828], [4.659, 4.809, 1.229], [4.164, 2.448, 9.363], [10.71, 6.935, 8.158], [10.094, 8.763, 10.531], [9.272, 5.233, 6.238], [4.787, 7.138, 2.288], [1.48, 2.635, 6.736], [7.644, 6.926, 2.939], [4.816, 6.912, 8.669], [9.364, 9.102, 7.383], [1.38, 2.053, 9.274], [6.27, 1.388, 3.676], [5.085, 10.681, 5.876], [9.59, 8.044, 4.977], [8.3, 3.363, 4.544], [7.53, 9.561, 10.069], [10.779, 10.961, 9.216], [1.596, 9.882, 1.056], [6.872, 4.11, 6.578], [10.035, 8.513, 2.097], [10.061, 0.46, 1.429], [10.017, 5.764, 3.357], [6.035, 0.779, 8.926], [6.021, 4.371, 9.104], [6.341, 4.78, 3.684], [6.18, 7.105, 0.127], [8.778, 10.593, 4.421], [1.427, 6.523, 5.049], [8.067, 0.837, 10.834], [4.333, 2.96, 3.905], [0.515, 6.16, 0.634], [2.598, 4.581, 10.116], [1.513, 4.972, 7.874], [4.476, 6.408, 5.967], [3.737, 8.936, 7.052], [4.224, 10.387, 1.842]], "Sr": [[3.456, 5.601, 3.743], [2.647, 0.272, 10.571], [2.458, 7.044, 7.196], [10.297, 2.103, 10.506], [7.965, 2.176, 1.996], [0.701, 1.714, 2.788], [0.404, 4.506, 5.674], [8.283, 0.075, 8.345], [3.716, 6.732, 10.913]]}}, "run_times": ["melt and quench on the learned potential PET-MAD-S 1.6 (with VASP's single points, to correct its pressure), 6 runs (97 to 99 atoms): 7,603 to 8,897 s each on 4 vCPUs (AMD EPYC).", "r²SCAN+rVV10 relaxation in VASP, 6 runs (97 to 99 atoms): 556 to 1,412 s each on 16 vCPUs (AMD EPYC).", "r²SCAN response to a field in VASP, 4 runs (97 to 99 atoms): 2,106 to 3,141 s each on 16 vCPUs (AMD EPYC).", "r²SCAN+rVV10 force constants in VASP, 4 runs (97 to 99 atoms): 1,042 to 2,688 s each on 16 vCPUs (AMD EPYC).", "r²SCAN+rVV10 elastic constants in VASP, 6 runs (97 to 99 atoms): 841 to 2,554 s each on 16 vCPUs (AMD EPYC, Intel Xeon).", "HSE06 levels in VASP, 4 runs (97 to 99 atoms): 260 to 483 s each on 16 vCPUs (AMD EPYC, Intel Xeon).", "r²SCAN optical spectrum in VASP, 4 runs (97 to 99 atoms): 613 to 1,167 s each on 16 vCPUs (AMD EPYC)."]}